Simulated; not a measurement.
{"property": "adsorption energy", "adsorbate": "NH2", "adsorbate_name": "amino radical", "adsorbate_formula": "H2N", "surface": "bare bixbyite Y₂O₃(111)", "series": ["Adsorption of NHx on bare bixbyite Y₂O₃(111), changing the number of H", "Adsorption of NH2 on bare oxides, changing the oxide", "Adsorption of NH2 on bixbyite Y₂O₃(111), changing how the surface is ended"], "definition": "The energy of the slab with one adsorbate, less those of the relaxed clean slab and the free adsorbate, so that a negative one means binding. It has no zero-point, thermal or spin–orbit term.", "method": "Plane-wave PAW DFT, with a dipole correction and Gaussian smearing of 0.01 eV, extrapolated to none. r²SCAN+rVV10 relaxed the slabs at a cutoff of 570 eV with the Γ point. rev-vdW-DF2, RPBE-D3, HSE06-D3 and ωB97M-V are self-consistent single points on those structures, at 510 eV (570 for ωB97M-V). D3 is the dftd3 library's, with zero damping for RPBE and Becke–Johnson damping for HSE06. The free adsorbate is in a box, at Γ. The DFT code's cutoffs are the middle of a smooth edge, and its single points have its search for lower electronic states. Its runs with the adsorbate are spin-polarised, with the total moment held.", "slab": "The slab was cut from the bulk crystal, with 3 trilayers, of which the lowest is held. Its back is bare and relaxed. Its cell has 72 O and 48 Y, and one adsorbate on one side, which is 0.52 per nm².", "search": "The learned potential PET-MAD with D3 proposed poses from 80 starts and 24 further moves. DFT took a few steps in 10 trials, and went on to relax 4. The search was for the whole molecule, and didn't look for its reactions, whose products may lie much lower. Starts were put in contact, so a barrier may lie between the gas and a structure here.", "known_errors": "Against 25 measured energies of small molecules on bare MgO, TiO₂ and ZnO, r²SCAN+rVV10 passed our check. It missed them by 0.12 eV on average (20% of their mean), always binding too strongly, and changes between like cases by 0.08 eV (23%). The other methods' errors in the energies were 9% in rev-vdW-DF2, 17% in RPBE-D3, 24% in HSE06-D3 and 19% in ωB97M-V. None of those adsorbates was a radical or a reactive fragment, so this case counts as unchecked. In 76 adsorptions of molecules on silicon and, less often, its oxide and nitride, mostly weak ones, the mean differences from our values corrected to CCSD(T) were 8% (0.05 eV) for r²SCAN+rVV10, 10% for rev-vdW-DF2, 12% for ωB97M-V, 15% for RPBE-D3 and 17% for HSE06-D3. In 70 random cases, two searches that were at least as thorough as this one differed by over 0.05 eV in five (by up to 1.2 eV, or about 50%), and in a sixth only one of them found a minimum with the molecule whole. So a lower structure is missed in a few per cent or more. In 25 cases, 1.3 to 2 times the area moved the energy by 0.02 eV on average (1%), and 0.19 at most. In 27 cases on nine crystalline faces, a slab half as thick again moved it by 0.01 eV on average (1%) and 0.08 at most, but on rutile TiO₂(110) the thickness moved it by up to 0.3 eV (12%).", "adsorption_energy_eV": {"r²SCAN+rVV10": -1.08, "rev-vdW-DF2": -1.19, "RPBE-D3": -1.06, "HSE06-D3": -0.97, "ωB97M-V": -1.01}, "agreement": "The 5 functionals agree on the sign. They span 0.22 eV, or 20% of r²SCAN+rVV10's value.", "in_r²SCAN+rVV10": {"geometry": {"about": "A bond here is a distance within 0.4 Å of the sum of two covalent radii, or 0.3 Å with H.", "binding": "Its N is bonded to 2 Y of the surface.", "bonds_to_the_surface": {"adsorbate N (which had bonds to 2 H) to surface Y (which had bonds to 5 O)": {"ang": [2.47, 2.49], "bond_index_ICOBI": [0.43, 0.43]}}, "height_of_its_lowest_N_over_the_outermost_O_ang": 0.73, "its_most_changed_bonds_free_and_adsorbed_ang": {"N–H": [[1.026, 1.019], [1.026, 1.023]]}, "angles_free_and_adsorbed_deg": {"at its bonded N": [[102.8], [101.4]]}, "largest_move_in_the_slab_but_for_H_ang": {"Y": 0.34}, "shortest_distance_to_its_periodic_images_ang": 13.62}, "parts_of_the_energy_eV": {"straining_the_slab": 1.67, "straining_the_adsorbate": 0.01, "joining_the_two_in_those_shapes": -2.76}, "rVV10's_term_within_the_whole_eV": -0.12, "bader_charges_e": {"net_on_the_adsorbate's_atoms": -0.74, "at_its_closest_bonds_before_and_after": {"adsorbate N (which had bonds to 2 H)": [-0.67, -1.36], "surface Y (which had bonds to 5 O)": [2.18, 2.23]}}, "dipole_of_the_free_adsorbate_debye": 1.77, "shift_of_the_vacuum_level_on_adsorption_eV": -0.03, "moments_muB": {"free_adsorbate": 1.0, "clean_slab": 0.0, "slab_with_the_adsorbate": 1.0, "of_which_on_the_adsorbate_by_hirshfeld": 0.03, "largest_on_an_atom_of_the_slab": {"O": 0.66}}, "vibrations": {"about": "Harmonic and unscaled. The slab is fixed but for atoms bonded to the adsorbate (unless 6.5 or more times as heavy as their partner), so some modes are partly the slab's. The zero-point change is with all of it fixed. The adsorbed list has only modes with over 12% of their kinetic energy on the adsorbate. Modes against the surface are rough, and those under 100 cm⁻¹ aren't listed.", "free_per_cm": [3455, 3361, 1531], "adsorbed_per_cm": [3476, 3402, 1564, 605, 428, 368, 320, 266, 138, 130], "change_of_zero_point_energy_on_adsorption_eV": 0.14}, "other_relaxed_structures": [{"binding": "Its N is bonded to 2 Y of the surface.", "closest_bonds": ["adsorbate N (which had bonds to 2 H) to surface Y (which had bonds to 5 O), 2.51 Å", "adsorbate N (which had bonds to 2 H) to surface Y (which had bonds to 5 O), 2.52 Å"], "energy_from_the_same_zero_eV": -1.01}, {"binding": "Its N is bonded to 3 Y of the surface.", "closest_bonds": ["adsorbate N (which had bonds to 2 H) to surface Y (which had bonds to 5 O), 2.60 Å", "adsorbate N (which had bonds to 2 H) to surface Y (which had bonds to 5 O), 2.60 Å"], "energy_from_the_same_zero_eV": -0.94}], "structure": {"about": "In Å, from the slab's nearest atom, with z along the outward normal.", "cell_ang": [[14.966, 0.0, 0.0], [-7.483, 12.961, 0.0], [0.0, 0.0, 25.0]], "adsorbate": ["N -1.89 -0.65 1.46", "H -1.90 0.06 2.20", "H -1.92 -1.51 2.01"], "nearest_atoms_of_the_slab": ["Y 0.00 0.00 0.00", "Y -3.72 -0.17 -0.16", "O -1.77 0.69 -1.07", "O -3.48 -2.46 -0.71", "Y -1.60 -3.60 -0.52", "O -0.13 -2.01 -1.07", "O 0.05 2.17 0.44", "O -3.95 2.04 0.28", "Y -1.93 2.86 -0.13", "O 1.89 -1.17 0.74"]}}, "orbital_levels_from_the_vacuum_eV": {"about": "A thin slab's edges differ from a thick crystal's, and may be those of either face. An empty level within 1.2 eV of the vacuum is left out.", "r²SCAN+rVV10": {"clean_slab_over_the_whole_zone": {"highest_filled": -5.7, "lowest_empty": -2.19}, "free_adsorbate": {"highest_filled": -7.51, "lowest_empty": -3.56}, "with_the_adsorbate_on_the_mesh": {"highest_filled": -5.67, "lowest_empty": -5.3, "shares_of_those_on_the_adsorbate": [0.0, 0.03]}}, "HSE06": {"clean_slab_over_the_whole_zone": {"highest_filled": -6.37, "lowest_empty": -1.99}, "free_adsorbate": {"highest_filled": -8.4, "lowest_empty": -3.23}, "with_the_adsorbate_on_the_mesh": {"highest_filled": -6.29, "lowest_empty": -4.85, "shares_of_those_on_the_adsorbate": [0.0, 0.01]}}}, "runs_below": "They are those on the slab with its adsorbate, and any that ran out of memory. The references' had like inputs, and are left out with their warnings. The first steps were stopped after six on purpose, which the DFT code can call a failure.", "run_times": ["search for poses with the learned potential PET-MAD-S 1.6.0 and D3 (123 atoms): 803 s on 16 vCPUs (AMD EPYC).", "r²SCAN+rVV10 first steps from several poses in the DFT code, 3 runs (123 atoms): 755 to 1,700 s each on 8 vCPUs (AMD EPYC).", "r²SCAN+rVV10 relaxation, 4 runs (123 atoms): 357 to 1,026 s each on 8 vCPUs (AMD EPYC).", "run in the DFT code that needed more memory: 205 s on 8 vCPUs (AMD EPYC).", "r²SCAN+rVV10 forces at displaced structures, for vibrations, in the DFT code (123 atoms): 1,314 s on 16 vCPUs (AMD EPYC).", "r²SCAN+rVV10 single point, 3 runs (123 atoms): 350 to 806 s each on 8 vCPUs (AMD EPYC).", "rev-vdW-DF2 and RPBE single points (123 atoms): 328 s on 8 vCPUs (AMD EPYC).", "HSE06 single point (123 atoms): 36 s on one H200.", "ωB97M-V single point (123 atoms): 99 s on one H200."]}